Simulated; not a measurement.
{"formula": "Rb2PbCl2F4", "space_group": "I4/mmm", "property": "relaxed structure and formation energy", "method": {"name": "r²SCAN+rVV10", "program": "dft"}, "notes": ["A learned potential took the relaxation's first steps, and DFT finished it. No distortion of lower symmetry was looked for, except any that an order of spins or orbitals brings, so the crystal may be unstable against one.", "The values with spin–orbit coupling rest on a further run, with no atom moved. All the others leave it out. In our tests on four compounds of Pb, formation energies lay 0.12 eV per atom below measured enthalpies on average without the coupling, and 0.03 below with it.", "The hull is built from a list of measured and predicted phases of these elements, in the same method. Most of those were relaxed by a learned potential and then loosely by DFT, which in a few left the potential's cell as it was.", "Without spin–orbit coupling, which lowers free atoms of Tl, Pb, Bi and Po, the cohesive energy is too high.", "The formation energy is relative to bcc Rb, fcc Pb, Cl₂ molecules and F₂ molecules.", "Our list of phases has no other structure of this formula, so none was compared.", "The gap of a halide in r²SCAN+rVV10 is typically 25 to 35% too narrow, by our tests."], "values": {"formation_energy_eV_per_atom": -2.297, "energy_above_hull_meV_per_atom": 34, "cohesive_energy_eV_per_atom": 3.51, "band_gap_eV": 3.43, "gap_is_direct": false, "least_direct_gap_eV": 3.49, "density_g_per_cm3": 3.68, "volume_Å3_per_atom": 26.34, "magnetic_order": "none", "formation_energy_with_spin_orbit_eV_per_atom": -2.267, "band_gap_with_spin_orbit_eV": 3.42, "least_direct_gap_with_spin_orbit_eV": 3.48, "dimensions_of_bonding": 3, "is_polar": false, "nearest_neighbours_Å": {"Pb–F": 2.08, "Pb–Cl": 2.5, "Rb–F": 2.74}, "neighbours": {"Rb": "4 F at 2.74 Å and 4 Cl at 3.61 Å", "Pb": "4 F at 2.08 Å and 2 Cl at 2.50 Å [PbF₄Cl₂ octahedron]", "Cl": "1 Pb at 2.50 Å and 4 Rb at 3.61 Å", "F": "1 Pb at 2.08 Å and 2 Rb at 2.74 Å"}, "lowest_mixture_of_other_formulas": [{"formula": "Rb2PbF6", "space_group": "P-3m1", "share_of_atoms": 0.667, "formation_energy_eV_per_atom": -2.679, "structure_is_by_analogy": true}, {"formula": "Rb2PbCl6", "space_group": "Fm-3m", "share_of_atoms": 0.333, "formation_energy_eV_per_atom": -1.634, "structure_is_from": "the Materials Project"}], "energy_above_that_mixture_meV_per_atom": 34}, "structure": {"cell": {"a": 7.202, "c": 9.139}, "sites": [["Rb", "4d", 0, 0.5, 0.25], ["Pb", "2a", 0, 0, 0], ["Cl", "4e", 0, 0, 0.2741], ["F", "8i", 0.2892, 0, 0]], "relaxed_in": "r²SCAN+rVV10", "before_relaxation": {"source": "a calculated one, made by putting other elements into a structure from the Materials Project or the Crystallography Open Database and relaxing it with the learned potential PET-OMat", "space_group": "I4/mmm", "cell": {"a": 7.55, "c": 9.132}, "sites": [["Rb", "4d", 0, 0.5, 0.25], ["Pb", "2a", 0, 0, 0], ["Cl", "4e", 0, 0, 0.2753], ["F", "8i", 0.2825, 0, 0]]}}, "notes_on_the_results": {"notes": ["No moments survive from a start with parallel spins.", "The band gap is indirect, from the zone-boundary point k = (0, 0, 1) to Γ. The least direct gap lies at Γ. Here k is in the reciprocal axes of the conventional cell."], "on_the_method": {"known_error": "On compounds with a large volume per atom in our tests, it missed measured formation enthalpies by 0.06 eV per atom and volumes by 1.7% on average. Its competing phases and elements may have used any of our builds. Put on one zero, their energies agreed within 0.13 meV per atom in nine of ten, but about one magnetic run in fifty ended in another state."}}, "run_times": {"relaxation_and_ground_state": ["r²SCAN+rVV10 single point, 3 runs (9 atoms): from 9 s (3×3×3 k-mesh) to 14 s (192 k-points) on 4 vCPUs (Intel Xeon), summing to 37 s.", "r²SCAN+rVV10 relaxation (9 atoms, 75 k-points, 5 steps): 13 s on 4 vCPUs (Intel Xeon).", "r²SCAN+rVV10 single point with band energies, 2 runs (9 atoms, 75 k-points): 14 s (bands at 6 k-points) and 22 s (bands at 34 k-points) on 4 vCPUs (Intel Xeon).", "r²SCAN+rVV10+SOC single point with band energies (9 atoms, 3×3×3 k-mesh, bands at 9 k-points): 7 s on 16 vCPUs (Intel Xeon).", "Together these used 7.6 vCPU-minutes."]}}